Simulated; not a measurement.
{"formula": "Ba3Ta2Se9", "space_group": "P2_1/c", "property": "relaxed structure and ground state", "method": {"name": "optB86b-vdW", "program": "VASP 6.6.1", "in_general": "The crystal is relaxed with density functional theory in VASP, a plane-wave PAW code, using optB86b-vdW, a nonlocal van der Waals functional, with spin. DFT starts from a learned potential's guess (PET-MAD or PET-OMat) where that lies near the starting structure, and from the starting structure too where the guess goes far. A few collinear magnetic orders are tried wherever a moment survives, and the relaxation keeps the starting symmetry unless such an order lowers it. All this is at 0 K, for perfectly ordered crystals, without zero-point energy, spin–orbit coupling or a Hubbard U. VASP gives the energies, forces and stresses, and our own optimiser moves the atoms and the cell, with the stress corrected for the finite cutoff."}, "values": {"volume_Å3_per_atom": 28.14, "density_g_per_cm3": 6.26, "formation_energy_eV_per_atom": -1.331, "band_gap_eV": 1.15, "least_direct_gap_eV": 1.15, "magnetic_order": "none"}, "structure": {"cell": {"a": 7.32, "b": 12.366, "c": 17.549, "beta": 97.29}, "sites": [["Ba", "4e", 0.2387, 0.0882, 0.0832], ["Ba", "4e", 0.2503, 0.0647, 0.4173], ["Ba", "4e", 0.2562, 0.7473, 0.7483], ["Ta", "4e", 0.2156, 0.0633, 0.8503], ["Ta", "4e", 0.2765, 0.0651, 0.6525], ["Se", "4e", -0.0026, 0.0246, 0.2526], ["Se", "4e", 0.014, 0.6515, 0.5815], ["Se", "4e", 0.0056, 0.1932, 0.6166], ["Se", "4e", 0.1949, 0.5869, 0.0681], ["Se", "4e", 0.2408, 0.2304, 0.7523], ["Se", "4e", 0.317, 0.5802, 0.4384], ["Se", "4e", 0.4642, 0.2092, 0.8816], ["Se", "4e", 0.5029, 0.5142, 0.2562], ["Se", "4e", 0.4905, 0.1618, 0.5803]], "relaxed_in": "optB86b-vdW", "starting_structure": "a measured one from the Crystallography Open Database", "before_relaxation": {"space_group": "P2_1/c", "cell": {"a": 7.358, "b": 12.374, "c": 17.593, "beta": 97.36}, "sites": [["Ba", "4e", 0.2377, 0.0887, 0.084], ["Ba", "4e", 0.2449, 0.0703, 0.4203], ["Ba", "4e", 0.246, 0.7416, 0.7472], ["Ta", "4e", 0.2196, 0.0565, 0.8505], ["Ta", "4e", 0.2747, 0.0656, 0.6539], ["Se", "4e", 0.0017, 0.025, 0.2511], ["Se", "4e", 0.0022, 0.6521, 0.582], ["Se", "4e", 0.0106, 0.1902, 0.6153], ["Se", "4e", 0.2022, 0.5868, 0.0711], ["Se", "4e", 0.256, 0.2295, 0.7588], ["Se", "4e", 0.3127, 0.5838, 0.4398], ["Se", "4e", 0.4675, 0.2045, 0.8821], ["Se", "4e", 0.4916, 0.5177, 0.2596], ["Se", "4e", 0.4952, 0.1578, 0.585]]}}, "measured": ["Measured at an unlisted temperature: a = 7.358 Å, b = 12.374 Å, c = 17.593 Å and β = 97.36° (Chung and Lee, Inorganic Chemistry, 2013; COD 4337480). The relaxed volume is 0.8% smaller. In the measured cell, the relaxed fractional coordinates put every atom within 0.15 Å of its measured place. One Se atom's nearest Se in the measured crystal lies at 2.95 Å, and in the relaxed one those two lie 2.79 Å apart. Either the calculation or the measurement may be at fault, since published coordinates are often much less sure than the cell."], "notes_on_the_results": {"notes": ["Relaxed Ba₃Ta₂Se₉: space group P2_1/c, 56 atoms in the primitive cell, 28.14 Å³ per atom, 6.26 g/cm³", "Neighbours: Ba1 has 10 Se at 3.29 to 4.04 Å [2 more Se at 4.28 to 4.36 Å]. Ba2 has 11 Se at 3.27 to 4.05 Å [1 more Se at 4.42 Å]. Ba3 has 12 Se at 3.29 to 3.94 Å [distorted BaSe₁₂ anticuboctahedron]. Ta1 and Ta2 have 6 Se at 2.41 to 2.99 Å [TaSe₆ octahedron, uneven bonds, angles 60 to 105°]. Se1 and Se8 have 2 Ta (1 at 2.48 to 2.50 and 1 at 2.98 to 2.99 Å) and 4 Ba at 3.27 to 3.86 Å. Se2 has 1 Ta at 2.44 Å and 4 Ba (3 at 3.32 to 3.44 and 1 at 4.01 Å). Se3 has 1 Ta at 2.55 Å, 1 Se at 2.79 Å (Ta–Se–Se 61°) and 3 Ba (1 at 3.29, 1 at 3.30 and 1 at 3.71 Å). Se4 and Se6 have 1 Ta at 2.41 to 2.42 Å and 4 Ba (2 at 3.31 to 3.39 and 2 at 3.75 to 4.05 Å). Se5 has 2 Se at 2.64 and 2.79 Å, 2 Ta at 2.71 and 2.72 Å and 4 Ba at 3.64 to 3.84 Å. Se7 has 1 Ta at 2.57 Å, 1 Se at 2.64 Å (Ta–Se–Se 63°) and 2 Ba at 3.29 and 3.30 Å. Se9 has 1 Ta at 2.45 Å and 4 Ba (2 at 3.38, 1 at 3.49 and 1 at 3.60 Å). The shortest Ta–Ta distance is 3.55 Å.", "DFT ends in this structure both from the starting structure and from a learned potential's guess.", "Formation energy: −1.331 eV per atom, from bcc Ba (space group Im-3m), bcc Ta (space group Im-3m) and trigonal Se (space group P3_121).", "Magnetism: no moments survive from a start with parallel spins.", "Band gap (optB86b-vdW): 1.15 eV, direct, at Γ."]}, "run_times": {"this_calculation": ["The learned potential PET-MAD, first guess at the structure, which DFT may not use (56 atoms): 14 s on 4 vCPUs (AMD EPYC).", "VASP, optB86b-vdW single point, 3 runs (56 atoms): from 7.2 min (4 k-points, spin-polarised, light settings) to 19 min (16 k-points) on 32 vCPUs (AMD EPYC), summing to 35 min.", "The learned potential PET-OMat, finite-difference Hessian to precondition DFT's relaxation, 2 runs (56 atoms): 18 s each on 4 vCPUs (AMD EPYC).", "VASP, optB86b-vdW relaxation, 2 runs (56 atoms, 4 k-points, 5 steps): 38 to 64 min each on 32 vCPUs.", "VASP, optB86b-vdW single point with band energies (56 atoms, 8 k-points, bands at 66 k-points): 94 min on 32 vCPUs (Intel Xeon).", "Together these used 123 vCPU-hours."]}}